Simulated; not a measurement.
{"formula": "K3CmBr6", "space_group": "P2_1/c", "property": "relaxed structure and formation energy", "method": {"name": "r²SCAN+rVV10", "program": "dft", "known_error": "On compounds of Pa to Cm in our tests, with or without rVV10, it missed over 50 measured formation enthalpies by 0.07 to 0.08 eV per atom and 147 volumes by 2.2% on average."}, "notes": ["DFT took every step of the relaxation. No distortion of lower symmetry was looked for, except any that an order of spins or orbitals brings, so the crystal may be unstable against one.", "The values with spin–orbit coupling rest on a further run, with no atom moved and the spins started along c. All the others leave it out. With Pa to Cm we haven't tested the coupling's effect on the formation energy against measurement, and it can differ much between functionals and between programs.", "The hull is built from a list of measured and predicted phases of these elements, in the same method. Most of those were relaxed by a learned potential and then loosely by DFT, which in a few left the potential's cell as it was.", "In our tests the cohesive energies of Th to Cm missed by up to 1 eV per atom.", "The density takes Cm's mass number as 247.", "A label such as K1 counts that element's sites, in the structure's order.", "Our list of phases has no other structure of this formula, so none was compared.", "Nearly all the compounds of Cm from which the hull is built are copies of like elements' compounds, so a missing competing phase is likelier than usual.", "Curium has no stable isotope, so this crystal is radioactive.", "The gap of a halide in r²SCAN+rVV10 is typically 25 to 35% too narrow, by our tests.", "With spin–orbit coupling a gap in r²SCAN+rVV10 is usually too narrow, so it needn't be nearer the real one than the gap without.", "r²SCAN+rVV10 can choose the wrong magnetic order, or give one to a crystal that really has none."], "caution": "Some of these results are doubtful; see the notes after them.", "values": {"formation_energy_eV_per_atom": -2.021, "energy_above_hull_meV_per_atom": 31, "cohesive_energy_eV_per_atom": 3.6, "band_gap_eV": 3.62, "gap_is_direct": false, "least_direct_gap_eV": 3.98, "density_g_per_cm3": 3.98, "volume_Å3_per_atom": 35.22, "magnetic_order": "ferromagnetic", "kind_of_order_is_decided_in_this_method": false, "net_moment_μB_per_formula_unit": 7.0, "formation_energy_with_spin_orbit_eV_per_atom": -2.01, "band_gap_with_spin_orbit_eV": 3.35, "dimensions_of_bonding": 3, "is_polar": false, "nearest_neighbours_Å": {"Cm–Br": 2.85, "K–Br": 3.17}, "neighbours": {"K1": "6 Br (2 at 3.17, 2 at 3.19 and 2 at 3.21 Å) [KBr₆ octahedron, angles 84 to 96°]", "K2": "7 Br at 3.25 to 3.79 Å [1 more Br at 4.14 Å]", "Cm": "6 Br (4 at 2.85 and 2 at 2.86 Å) [CmBr₆ octahedron]", "Br1": "1 Cm at 2.85 Å and 4 K at 3.17 to 3.79 Å", "Br2": "1 Cm at 2.86 Å and 3 K (1 at 3.21, 1 at 3.32 and 1 at 3.45 Å)", "Br3": "1 Cm at 2.85 Å and 3 K (1 at 3.19 and 2 at 3.25 Å)"}, "lowest_mixture_of_other_formulas": [{"formula": "K2CmBr5", "space_group": "Pnma", "share_of_atoms": 0.8, "formation_energy_eV_per_atom": -2.07, "structure_is_by_analogy": true}, {"formula": "KBr", "space_group": "Fm-3m", "share_of_atoms": 0.2, "formation_energy_eV_per_atom": -1.979, "structure_is_from": "the Materials Project"}], "energy_above_that_mixture_meV_per_atom": 31}, "structure": {"cell": {"a": 7.57, "b": 8.396, "c": 13.164, "beta": 122.65}, "sites": [["K", "2a", 0, 0, 0], ["K", "4e", 0.205, 0.0943, 0.7447], ["Cm", "2d", 0.5, 0, 0.5], ["Br", "4e", 0.1308, 0.1712, 0.4403], ["Br", "4e", 0.2669, 0.7084, 0.4239], ["Br", "4e", 0.4071, 0.057, 0.2624]], "relaxed_in": "r²SCAN+rVV10", "before_relaxation": {"source": "a guess, made by putting other elements into another crystal's structure, with its cell estimated from like compounds, by learned potentials and a fit to DFT's volumes", "space_group": "P2_1/c", "cell": {"a": 7.86, "b": 8.389, "c": 13.536, "beta": 123.82}, "sites": [["K", "2a", 0, 0, 0], ["K", "4e", 0.208, 0.0793, 0.7397], ["Cm", "2d", 0.5, 0, 0.5], ["Br", "4e", 0.1501, 0.1801, 0.4411], ["Br", "4e", 0.2524, 0.7195, 0.4194], ["Br", "4e", 0.4068, 0.0606, 0.2684]]}}, "notes_on_the_results": {"notes": ["The formation energy is relative to bcc K, antiferromagnetic distorted double hcp Cm and solid Br₂.", "The relaxed crystal is itself among the listed phases, one built by analogy with a form of K₃SmBr₆.", "The magnetic order is undecided, since the lowest states are too close to rank with confidence. The spins lie 7.6 Å or more apart and hardly couple, so they would be paramagnetic at all but the lowest temperatures.", "The gap depends on the order: in r²SCAN+rVV10 and on the same k-points, another state, with opposed spins and no net moment, has a gap that is 0.12 eV wider.", "The band gap runs from the top of the valence bands at Γ in the majority spin to the bottom of the conduction bands at the zone-boundary point k = (0.5, 0, 0) in the other. The least direct gap within one spin lies at the zone-boundary point k = (0.5, 0, 0). Here k is in the reciprocal axes of the conventional cell."]}, "run_times": {"relaxation_and_ground_state": ["r²SCAN+rVV10 single point, 10 runs (spin-polarised): from 22 s (20 atoms, 18 k-points, light settings) to 80 s (20 atoms, 18 k-points) on 16 vCPUs (Intel Xeon), summing to 8.0 min.", "r²SCAN+rVV10 relaxation, 3 runs (20 atoms, spin-polarised): from 2.9 min (60 k-points, 2 steps) to 5.7 min (18 k-points, 11 steps) on 16 vCPUs (Intel Xeon), summing to 12 min.", "r²SCAN+rVV10 single point with band energies, 3 runs (20 atoms, spin-polarised): from 56 s (12 k-points, bands at 15 k-points) to 94 s (60 k-points, bands at 48 k-points) on 16 vCPUs (Intel Xeon), summing to 4.0 min.", "r²SCAN+rVV10+SOC single point with band energies, 2 runs (20 atoms, 12 k-points): 7.0 min (bands at 15 k-points) and 33 min (with a search for the band edges over many further k-points) on 16 vCPUs (Intel Xeon).", "Together these used 17 vCPU-hours."]}}